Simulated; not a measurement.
{"material": "P-62m Pd₂Si(11-21) on Fm-3m Pd(111)", "family": "joints between two conductors", "design": {"substrate": "Pd", "film": "Pd2Si", "fit": 1}, "method": "One abrupt interface between two stoichiometric slabs in vacuum, at 0 K, with the film strained to the substrate. Indices are on the axes of each space group's standard setting. Each crystal was relaxed beforehand in r²SCAN+rVV10 in VASP. The learned potential PET-MAD ranked its faces and endings, and with D3 chose the arrangement, and but for magnetic metals and some other magnets set the film's thinning and inner displacements and each slab's far face, which DFT holds as they are. r²SCAN+rVV10 in our DFT code (PAW, 480 eV, dipole correction) relaxed up to 6 Å on each side of the interface, and the same atoms of each slab alone, for up to three pairs of endings. The values are those of the pair with the highest work of separation less the cost of its two cuts, which is the potential's less what the bare slabs gain in DFT.", "check_against_measurements": {"summary": "The works were compared with published values for 30 pairs. The 6 pairs of solid elements, whose values rest on estimated surface energies, were 0.27 J/m² off (root mean square), but the 24 of a metal on a carbide, nitride or boride, mostly measured as liquid drops and then raised by 28% (the median by which the solid metals' calculated surface energies exceed their liquids' measured surface tensions), were 1.3 J/m² too high on average, and their differences hardly beat predicting none (1.15 against 1.26 J/m²). The work functions of 41 faces, nearly all of elements, were 0.31 eV off, and 0.11 eV too low on average. Works between other compounds, and the distance, are unchecked. About a fifth of the library was added after this comparison: most of its magnets, ordered alloys and semimetals, every crystal of over 24 atoms, and those with Pr, Nd or a noble gas.", "properties": {"work of separation": {"bar": "missed, with an error in a change of 1.18 J/m², against a bar of 0.45 and 1.44 for predicting no change", "least_change_taken_as_resolved": "1.45 J/m²"}, "contact potential": {"bar": "missed, with an error in a change of 0.41 eV, against a bar of 0.30 and 0.82 for predicting no change", "least_change_taken_as_resolved": "0.45 eV"}}}, "warnings": ["Nothing tests how far the two crystals would react in time, or whether this interface could be grown. Other faces, endings or oxygen contents can give very different values."], "substrate": {"formula": "Pd", "space_group": "Fm-3m", "lattice_lengths_A": [3.897, 3.897, 3.897], "face": "(111)", "cells_in_the_ending": 1, "outer_planes_before_relaxing": "Pd, Pd at 2.3 Å", "bare_work_function_eV": 5.33}, "film": {"formula": "Pd2Si", "space_group": "P-62m", "lattice_lengths_A": [6.466, 6.466, 3.492], "face": "(11-21)", "cells_in_the_ending": 1, "outer_planes_before_relaxing": "Pd₂Si₂, Pd₃ at 0.6 Å, PdSi at 1.2 Å, Pd₂Si₂ at 2.5 Å", "on_the_relaxed_bare_face": "each element's outermost atom lies at a depth of 0.0 Å for Si and 0.0 Å for Pd", "note": "The lattice lengths are the unstrained crystal's, and the bare levels the strained film's.", "bare_work_function_eV": 5.08}, "fit": "1 cell of Pd₂Si(11-21) on 8 of Pd(111), with [2-1-1-3] along [2-31], in 52.6 Å² and 93 atoms; the film is strained by +0.3% and −1.6% in the plane and +1.1% along its normal", "values": {"work_of_separation_J_per_m2": 3.87, "shortest_distance_across_A": 2.3, "contact_potential_eV": -0.24}, "standard_errors": {}, "definitions": {"work_of_separation_J_per_m2": "The energy to part the interface into two relaxed slabs, with the film still strained.", "shortest_distance_across_A": "The shortest distance between an atom of the substrate and one of the film.", "contact_potential_eV": "The film's work function less the substrate's, on the bare faces that join."}, "search": ["the learned potential PET-MAD, with D3's dispersion, relaxed 32 placings, and has a work of separation of 4.21 J/m² for this one", "Pd₂Si ends, before relaxing and in one cell of its face, in Pd₂Si₂, Pd₃ at 0.6 Å, PdSi at 1.2 Å, Pd₂Si₂ at 2.5 Å"], "other_endings": [], "bonding": "shortest distance across 2.30 Å (Si–Pd, the film's atom first); contacts within 1.17 times their covalent radii and 0.7 Å of both atoms' shortest: Si–Pd 17.1 per nm² at 2.30–2.82 Å, Pd–Pd 30.4 per nm² at 2.71–3.10 Å", "structure": {"cell_A": [[-1.378, 7.16, 0.0], [-6.889, -2.387, 0.0], [0.0, 0.0, 38.4]], "symbols": "Pd Pd Pd Pd Pd Pd Pd Pd Pd Pd Pd Pd Pd Pd Pd Pd Pd Pd Pd Pd Pd Pd Pd Pd Pd Pd Pd Pd Pd Pd Pd Pd Pd Pd Pd Pd Pd Pd Pd Pd Pd Pd Pd Pd Pd Pd Pd Pd Si Pd Pd Pd Pd Pd Pd Si Si Si Pd Pd Pd Pd Pd Pd Si Si Si Pd Pd Pd Pd Pd Pd Si Si Si Pd Pd Pd Pd Pd Pd Si Si Si Pd Pd Pd Pd Pd Pd Si Si", "substrate_atoms": 48, "positions_from_the_learned_potential_A": [[-4.13, 0.8, 7.39], [-5.51, 1.59, 9.65], [-6.89, 2.39, 11.88], [-4.14, 0.8, 14.1], [-5.51, 1.6, 16.38], [-5.47, -0.03, 18.61], [-5.51, 3.18, 7.39], [-6.89, 3.97, 9.65], [-0.0, -0.0, 11.88], [-5.51, 3.18, 14.11], [-6.89, 3.96, 16.36], [-6.88, 2.38, 18.79], [-1.38, 0.8, 7.39], [-2.75, 1.59, 9.65], [-4.13, 2.39, 11.88], [-1.37, 0.8, 14.1], [-2.75, 1.58, 16.33], [-2.77, 0.01, 18.65], [-2.75, 3.18, 7.39], [-4.13, 3.97, 9.65], [-5.51, 4.77, 11.88], [-2.75, 3.18, 14.11], [-4.13, 3.97, 16.33], [-4.09, 2.36, 18.62], [-4.13, 5.57, 7.39], [-4.13, -0.8, 9.65], [-5.51, 0.0, 11.88], [-4.13, 5.57, 14.1], [-4.12, -0.79, 16.33], [-5.51, 4.77, 18.57], [-5.51, -1.59, 7.39], [-6.89, -0.8, 9.65], [-1.38, 2.39, 11.88], [-5.5, -1.59, 14.11], [-6.87, -0.8, 16.33], [-0.03, -0.01, 18.58], [-6.89, 0.8, 7.39], [-1.38, 3.97, 9.65], [-2.76, 4.77, 11.88], [-6.88, 0.8, 14.11], [-1.36, 3.98, 16.37], [-1.38, 2.39, 18.58], [-1.38, 5.57, 7.39], [-2.75, 6.36, 9.65], [-2.76, -0.0, 11.88], [-1.38, 5.57, 14.12], [-2.77, 6.37, 16.33], [-2.77, 4.8, 18.58], [-1.25, 5.49, 30.97], [-6.12, 1.93, 31.01], [-3.74, 0.57, 30.5], [-0.8, 0.52, 30.56], [-3.61, 5.2, 30.56], [-1.6, 3.22, 29.98], [-6.34, 4.53, 29.98], [-4.21, 2.97, 30.04], [-6.05, -0.24, 30.04], [-2.29, -0.27, 28.79], [-1.57, 5.68, 28.56], [-6.04, 1.89, 28.2], [-3.19, 1.92, 28.1], [-4.64, -0.59, 28.1], [-4.06, 4.55, 27.81], [-0.46, 1.23, 27.82], [-6.61, 4.34, 27.48], [-1.56, 3.55, 27.48], [-4.5, 1.0, 26.3], [-2.36, -0.23, 26.29], [-1.35, 5.54, 25.82], [-5.4, 3.2, 25.76], [-6.85, 0.68, 25.76], [-4.83, -1.31, 25.38], [-2.66, 2.44, 25.37], [-0.54, 0.83, 25.16], [-3.75, 4.82, 25.15], [-6.8, 2.33, 23.93], [-4.65, 1.08, 23.88], [-2.23, -0.3, 23.49], [-7.68, 4.5, 23.39], [-2.24, 4.4, 23.39], [-7.11, 0.01, 23.0], [-4.94, 3.74, 22.98], [-2.71, 2.04, 22.84], [-4.5, -1.07, 22.84], [-1.93, 5.88, 20.53], [-6.95, 2.41, 21.5], [-4.44, 0.95, 21.1], [-1.52, 0.88, 21.02], [-4.28, 5.64, 21.02], [-2.64, 3.4, 20.89], [-5.64, -1.84, 20.89], [-5.07, 3.41, 20.42], [-6.86, 0.28, 20.42]], "relaxed_positions_A": [[-4.13, 0.8, 7.39], [-5.51, 1.59, 9.65], [-6.89, 2.39, 11.88], [-4.15, 0.8, 14.1], [-5.55, 1.61, 16.38], [-5.5, -0.0, 18.62], [-5.51, 3.18, 7.39], [-6.89, 3.97, 9.65], [0.0, 0.0, 11.88], [-5.52, 3.18, 14.11], [-6.92, 3.98, 16.37], [-6.92, 2.4, 18.79], [-1.38, 0.8, 7.39], [-2.75, 1.59, 9.65], [-4.13, 2.39, 11.88], [-1.38, 0.8, 14.1], [-2.78, 1.6, 16.33], [-2.81, 0.03, 18.63], [-2.75, 3.18, 7.39], [-4.13, 3.97, 9.65], [-5.51, 4.77, 11.88], [-2.76, 3.19, 14.11], [-4.16, 3.98, 16.33], [-4.13, 2.38, 18.62], [-4.13, 5.57, 7.39], [-4.13, -0.8, 9.65], [-5.51, 0.0, 11.88], [-4.14, 5.57, 14.1], [-4.16, -0.78, 16.33], [-5.54, 4.78, 18.58], [-5.51, -1.59, 7.39], [-6.89, -0.8, 9.65], [-1.38, 2.39, 11.88], [-5.52, -1.59, 14.11], [-6.91, -0.78, 16.33], [-0.07, 0.01, 18.58], [-6.89, 0.8, 7.39], [-1.38, 3.97, 9.65], [-2.76, 4.77, 11.88], [-6.89, 0.81, 14.12], [-1.4, 4.0, 16.37], [-1.4, 2.4, 18.58], [-1.38, 5.57, 7.39], [-2.75, 6.36, 9.65], [-2.76, 0.0, 11.88], [-1.38, 5.57, 14.12], [-2.8, 6.39, 16.33], [-2.8, 4.82, 18.58], [-1.27, 5.5, 30.99], [-6.13, 1.94, 31.03], [-3.76, 0.58, 30.52], [-0.81, 0.53, 30.58], [-3.63, 5.21, 30.58], [-1.61, 3.23, 30.0], [-6.36, 4.54, 30.0], [-4.22, 2.98, 30.06], [-6.07, -0.23, 30.06], [-2.3, -0.26, 28.81], [-1.59, 5.69, 28.58], [-6.06, 1.9, 28.22], [-3.21, 1.94, 28.12], [-4.66, -0.58, 28.12], [-4.08, 4.56, 27.84], [-0.48, 1.25, 27.84], [-6.63, 4.35, 27.5], [-1.58, 3.56, 27.5], [-4.52, 1.01, 26.32], [-2.38, -0.22, 26.31], [-1.37, 5.56, 25.84], [-5.41, 3.21, 25.78], [-6.87, 0.69, 25.78], [-4.87, -1.3, 25.4], [-2.7, 2.47, 25.4], [-0.59, 0.85, 25.15], [-3.79, 4.85, 25.15], [-6.8, 2.33, 23.95], [-4.68, 1.1, 23.89], [-2.23, -0.3, 23.47], [-7.68, 4.5, 23.41], [-2.24, 4.4, 23.41], [-7.15, -0.01, 23.0], [-4.95, 3.78, 23.0], [-2.74, 2.05, 22.84], [-4.52, -1.06, 22.84], [-1.94, 5.89, 20.55], [-6.96, 2.42, 21.53], [-4.44, 0.97, 21.09], [-1.54, 0.9, 20.98], [-4.31, 5.65, 20.98], [-2.63, 3.42, 20.89], [-5.66, -1.83, 20.9], [-5.07, 3.41, 20.45], [-6.87, 0.28, 20.45]], "largest_force_eV_per_A": 0.017}, "run_times": ["structure search with the learned potential PET-MAD and D3 (93 atoms): 110 s on 16 vCPUs (Intel Xeon).", "r²SCAN+rVV10 relaxation of a slab in our DFT code, 3 runs (45 to 93 atoms): 33 to 102 s each on 16 vCPUs (AMD EPYC).", "r²SCAN+rVV10 single point of a slab in our DFT code, 3 runs (45 to 93 atoms): 85 to 319 s each on 16 vCPUs (AMD EPYC)."]}